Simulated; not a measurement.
{"formula": "BaSrMnSe3", "space_group": "Pnma", "property": "effective masses", "method": {"name": "r²SCAN+rVV10 without spin–orbit coupling or phonons, as the bare bands' conductivity masses, averaged over each edge's carriers at 300 K", "program": "The DFT code and BoltzTraP2 26.3.1", "known_error": "We have no test on magnets or on bands as narrow as its holes', whose masses depend strongly on the functional, and whose real carriers often hop as small polarons."}, "notes": ["A carrier's mass is the harmonic mean over directions.", "The distance to the next band is the least at one k-point, among the states within 0.1 eV of the edge.", "The masses are averaged over magnetic domains.", "The moments are held in their order, which a real crystal may have lost at 300 K. Another order, even of nearly the same energy, can halve or double a heavy mass.", "The remaining notes are on the crystal's structure and ground state.", "Without a U, the gap in r²SCAN+rVV10 of a compound with moments on an open d shell can be several times too narrow.", "r²SCAN+rVV10 can choose the wrong magnetic order, or give one to a crystal that really has none."], "caution": "The crystal's structure or ground state is in some doubt; see the notes after the results.", "structure": {"cell": {"a": 9.051, "b": 4.428, "c": 17}, "sites": [["Ba", "4c", 0.0784, 0.25, 0.2082], ["Sr", "4c", 0.2514, 0.25, 0.9574], ["Mn", "4c", 0.1254, 0.25, 0.6313], ["Se", "4c", 0.0028, 0.25, 0.4024], ["Se", "4c", 0.1869, 0.25, 0.7764], ["Se", "4c", 0.371, 0.25, 0.563]], "relaxed_in": "r²SCAN+rVV10", "starting_structure": "a calculated one from the Open Quantum Materials Database"}, "values": {"electron_mass_mₑ": 0.65, "electron_masses_by_direction_mₑ": {"along b": 0.49, "along a": 0.69, "along c": 0.87}, "electron_density_of_states_mass_mₑ": 0.63, "effective_density_of_conduction_states_at_300_K_per_cm3": 1.3e+19, "distance_to_the_next_conduction_band_of_its_spin_eV": 0.11, "hole_mass_mₑ": 4.7, "hole_masses_by_direction_mₑ": {"along c": 3.0, "along a": 5.0, "along b": 9.6}, "hole_density_of_states_mass_mₑ": 3.5, "effective_density_of_valence_states_at_300_K_per_cm3": 1.6e+20, "distance_to_the_next_valence_band_of_its_spin_eV": 0.0}, "ground_state": {"method": "r²SCAN+rVV10", "program": "dft", "energy_above_hull_meV_per_atom": 21, "magnetic_order": "antiferromagnetic"}, "notes_on_the_results": {"notes": ["The magnetic cell is twice as large as the crystal's primitive cell. That folds the bands, so the next band can be the same one, brought from another wavevector.", "The remaining notes are on the crystal's structure and ground state.", "Another structure of this formula, one from OQMD in space group Pnma too but with its atoms arranged differently, lies 9 meV per atom below the crystal."]}, "run_times": {"this_property": ["r²SCAN+rVV10 single point with band energies, 9 runs (48 atoms, 36 k-points, spin-polarised): from 2.6 min (bands at 20 k-points) to 13 min (bands at 160 k-points) on 16 vCPUs (Intel Xeon), summing to 86 min.", "BoltzTraP2, band interpolation and Boltzmann transport (48 atoms, 26 bands, 461 irreducible k-points): 11 s on 4 vCPUs (AMD EPYC).", "Together these used 23 vCPU-hours."]}}